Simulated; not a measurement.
{"formula": "ZnCrN2", "space_group": "Pna2_1", "property": "barrier to an atom's migration", "of": {"atom": "Zn", "mechanism": "vacancy", "path": "the easiest"}, "method": {"name": "r²SCAN in a supercell, on paths from nudged elastic bands in the learned potential PET-OMat", "program": "The DFT code, with UPET 0.3.1 and ASE 3.30 for the paths", "known_error": "For vacancies in eight pure metals in our tests, plain r²SCAN missed measured barriers by 0.12 eV on average."}, "notes": ["The barrier is the least energy, above the lowest form of one isolated vacancy, at which the hops that were found join into an endless path. The energy to make the vacancy, its binding to other defects, and zero-point motion are left out.", "The supercell has 64 atoms and repeats every 9.9 Å, with the crystal's lattice held. The vacancy is neutral, since the crystal comes out as a metal. If the real one has a gap, its vacancy may be charged, and have another barrier.", "The potential's own figures and the size corrections come from structures that the learned potential PET-OMat relaxed and DFT didn't. The potential was trained on PBE.", "Only hops between Zn's own sites were tried, though in an alloy a path through another element's may be lower.", "Each energy has its own size correction, for the strain between the defect and its periodic copies, which the potential finds in a cell of 256 atoms.", "The search follows a limited number of forms and hops, and can miss a lower path.", "Fixed settings of the search for hops, unless a run says otherwise: BFGS relaxes the defect's forms to 0.015 eV/Å or for 150 steps, whichever comes first. Each hop is first relaxed halfway along, in up to 5 of the roomiest ways past the atoms in between. Only hops that may bear on a barrier, and a few more, get a band, by one of those ways. Another way gets one only if its middle lies below that band's top, so a lower way can be missed. A band starts with 5 to 9 images between its ends, and has springs of 1 eV/Å² and the improved tangent. FIRE moves it to 0.3 eV/Å or for 25 steps, and then, with its top image climbing and looser limits for the others, to 0.04 eV/Å or for 80 steps. A band that passes a resting place is split there. A top image that hasn't settled is then moved on its own, by BFGS. A hop is given up if its ends relax to other places, if over 0.12 eV/Å is left on its top image, or if an atom jumps over 2.2 Å between images. In a larger cell BFGS relaxes each form and saddle to 0.01 eV/Å or for 110 steps, with a saddle kept from moving along its unstable mode, or along its band if none is found. It counts as lost there if its fastest atom's distance to one of its 4 nearest neighbours changes by over 0.3 Å. Any band still running 120 minutes into the search is stopped, and so is any relaxation at 180 minutes.", "Fixed settings of the denser bands in PET-OMat: up to 12 hops that still have no saddle, and may decide the easiest path or the barrier that was asked for, get such bands from two starts, and keep the lower. Those have 7 to 35 images between their ends, whatever number the run has set, and springs of 5 eV/Å². FIRE moves them whole for up to 250 steps, and only then do their top images climb, by BFGS. They are given up 220 minutes into the search, and in this potential the search's other two limits on time are 180 minutes longer than usual.", "Fixed settings of DFT's correction of a hop: it takes up to 10 quasi-Newton steps, which start from the potential's force constants and move no atom over 0.2 Å. They end once the next is predicted to change the energy by under 0.02 eV, or 0.06 after the last that is allowed, and that change is added. A saddle whose first forces reach 0.15 eV/Å (rms) is also tested by a step off it, if any step is left.", "The remaining notes are on the crystal's structure and ground state.", "r²SCAN can give a metal moments that are too large, or that the real one lacks, and can choose the wrong order."], "caution": "Some of these results are doubtful; see the notes after them.", "structure": {"cell": {"a": 5.511, "b": 6.328, "c": 5.162}, "sites": [["Zn", "4a", 0.0891, 0.122, 0], ["Cr", "4a", 0.076, 0.6268, 0.0025], ["N", "4a", 0.0667, 0.612, 0.641], ["N", "4a", 0.1007, 0.1394, 0.6058]], "relaxed_in": "r²SCAN", "starting_structure": "a calculated one from the Materials Project"}, "values": {"barrier_eV": 0.96, "path_crosses_the_crystal": "along a", "hops_calculated_in_DFT": [{"between": "two Zn sites", "length_Å": 3.2, "direction": "along ⟨210⟩", "saddle_above_the_lowest_form_eV": 0.96}, {"between": "two Zn sites", "length_Å": 3.16, "saddle_above_the_lowest_form_eV": 1.07}], "neighbours_of_the_moving_atom": {"at_the_limiting_saddle": "1 N at 1.91 Å, 4 more N at 2.25 to 2.36 Å and 2 Cr at 2.55 to 2.70 Å", "nearest_other_atom_there": "N at 2.87 Å", "nearest_N_there_had_they_not_moved": "1.74 Å", "nearest_N_when_it_is_on_its_lattice_site": "4 at 2.03 Å"}, "size_correction_in_the_barrier_eV": -0.02, "by_the_learned_potential_alone": {"barrier_eV": 0.87, "energies_along_the_limiting_hop_without_size_correction_eV": [0.0, 0.32, 0.67, 0.89, 0.7, 0.33, 0.0], "limiting_hop_bows_by_Å": 0.5}}, "ground_state": {"method": "r²SCAN", "program": "dft", "energy_above_hull_meV_per_atom": 57, "magnetic_order": "ferromagnetic"}, "notes_on_the_results": {"notes": ["The supercell's net moment is 30.0 μB with the vacancy at rest, and 30.0 at the saddle. Each was started from one pattern of spins, and other states of the spins or orbitals, which weren't searched, could shift the barrier.", "On the potential's vacancy and saddle, r²SCAN found forces of 0.15 eV/Å (rms). Relaxing them in r²SCAN moved atoms by up to 0.09 Å. That took 1 step for the vacancy and 1 step for the saddle.", "Of 4 candidate hops, the potential has a finished band for 2. Those with no finished band include one of 4.45 Å, whose roughly relaxed middle lies at 2.71 eV.", "Joining hops into one network in all three directions takes 1.07 eV, by a calculation that rests partly on structures which only the potential relaxed.", "To the potential this lattice is squeezed, with a mean pressure of 3.8 GPa, which can shift its own values. PET-OMat takes no spins as input, and learned mostly from parallel ones.", "In the supercell the potential has 0.89 eV for the saddle that limits its own easiest path, and on the same structures, with no atom moved, a second potential, MACE-MPA-0, has 0.71 eV.", "The remaining notes are on the crystal's structure and ground state.", "The ground state's bands, in r²SCAN, touch or overlap only slightly, and that functional can close a real gap."]}, "run_times": {"this_property": ["The learned potential PET-OMat, relaxations and nudged elastic bands for a vacancy's hops, then single points of the smaller cell in MACE-MPA-0 (63 atoms, at least 2 paths, minima and saddles relaxed again with 255 atoms): 1.8 min on 16 vCPUs (AMD EPYC).", "The learned potential PET-OMat, finite-difference Hessian to precondition DFT's steps, 3 runs (63 atoms): 39 to 54 s each on 4 vCPUs (AMD EPYC), summing to 2.4 min.", "r²SCAN single point, 7 runs (63 atoms, 96 k-points, spin-polarised): 2.3 to 5.0 min each on 16 vCPUs (AMD EPYC), summing to 26 min.", "Together these used 7.5 vCPU-hours."]}}